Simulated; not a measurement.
{"formula": "Ca4Al2N", "space_group": "I4_1/amd", "property": "optical response and colour of a metal", "method": {"name": "r²SCAN", "program": "dft", "known_error": "In our tests on 21 metals, its reflectance near 633 nm missed the measured one by 4 percentage points in the median, but by 19 to 28 in copper, TiN and AuAl₂, and in an earlier test by 38 in VN."}, "notes": ["The spectrum is that of independent particles, without local fields or spin–orbit coupling. The free electrons' damping isn't calculated, but taken as 0.1 eV. The transitions between bands are smeared by 0.1 eV, and their lifetimes, which would smooth peaks and dips, are left out.", "A reflectance is a flat surface's at normal incidence, and the colour is that of its mirror reflection in daylight. They and ε are means over polarisations. The film is free-standing and has that mean ε, and the sunlight is AM1.5G. The sphere is far smaller than the wavelength, and a value for a range is a mean over photon energy. The dip is the lowest clear local minimum from 390 to 750 nm, and its place is only rough.", "The lowest plasmon is taken as the first energy at which ε₁ rises through zero with an ε₂ under 2, or under 5 if that zero is sharp. The strongest peak of energy loss can lie far higher. Over 8 eV ε₁ often grazes zero, so the plasmon can be many eV wide, and another zero could have counted. Its energy hasn't been tested against measurement."], "structure": {"origin_choice": 2, "cell": {"a": 4.829, "c": 28.691}, "sites": [["Ca", "8e", 0, 0.25, 0.1244], ["Ca", "8e", 0, 0.25, 0.7932], ["Al", "8e", 0, 0.25, 0.2801], ["N", "4a", 0, 0.75, 0.125]], "relaxed_in": "r²SCAN", "starting_structure": "a calculated one, made by putting other elements into a structure from the Materials Project or the Crystallography Open Database and relaxing it with the learned potential PET-OMat"}, "values": {"unscreened_plasma_energy_of_free_electrons_eV": 2.45, "least_unscreened_plasma_energy_over_polarisations_eV": 1.65, "polarisation_of_plasmon_and_onset": "across c", "lowest_plasmon_eV": 10.88, "interband_onset_eV": null, "reflectance_percent": {"450 nm": 51, "550 nm": 44, "633 nm": 45, "650 nm": 47}, "permittivity_at_633_nm": {"ε1": 2.6, "ε2": 13}, "dip_in_reflectance": {"wavelength_nm": 600, "reflectance_percent": 41}, "interband_ε2": {"0.5 eV": 5.1, "0.75 eV": 9.9, "1 eV": 11, "1.25 eV": 16, "1.5 eV": 13, "2 eV": 12, "3 eV": 11, "5 eV": 4.2}, "colour_CIELAB": {"L*": 73, "a*": 0, "b*": -6, "C*": 6}, "sunlight_absorbed_by_an_opaque_piece_percent": 55, "daylight_through_a_10_nm_film_percent": 31, "width_of_hyperbolic_range_eV": 0.02, "absorption_of_a_small_sphere_in_water_um2_per_um3": {"400 to 700 nm": 17, "700 to 1350 nm": 5.3}, "mean_interband_ε2_from_800_to_2500_nm": 12}, "ground_state": {"method": "r²SCAN", "program": "dft", "energy_above_hull_meV_per_atom": 0, "magnetic_order": "none"}, "notes_on_the_results": {"notes": ["The free electrons' plasma energy is 2.45 eV (2.8 across c and 1.7 along c). The plasmon is given for light polarised across c, where the crystal conducts best. That polarisation's ε₁ first rises through zero at 0.58 eV, but with an ε₂ of 11 that is too damped to count as a plasmon. The lowest zero that is sharp, or has little loss, is the plasmon at 10.88 eV.", "Up to 8 eV, the mean ε₂ of the transitions between bands has local peaks of 18 at 1.7 eV and 17 at 2.5 eV. For light polarised across c, the ε₂ of the transitions between bands is already over 1 at 0.3 eV, the lowest energy that is looked at, so no onset is given. A clear window, in which it stays under 1 just above the plasmon, is looked for only where the plasmon lies under 5 eV.", "At 633 nm, by axis, ε is −0.50 + 15i across c and 8.9 + 10i along c. Depending on the polarisation, it reflects 49% across c and 37% along c, a contrast of 12 points.", "The absorption of a small sphere of it in water has no strong, clear peak between 0.5 and 5 eV, but rises to 106 μm² per μm³ by 5 eV. The sphere's plasmon needs ε₁ near −3.5 and a small ε₂.", "From 0.36 eV to 0.57 eV, ε₁ is negative for one polarisation and positive for another, and that is the widest of several such stretches. But to count as hyperbolic it has to be larger in size than ε₂ in both, and no such range is 0.05 eV wide. Within that stretch it comes nearest at 0.44 eV, where ε is −15 + 13i across c and 7.0 + 6.1i along c."]}, "run_times": {"this_property": ["r²SCAN single point with independent-particle optics (14 atoms, 243 k-points, 186 bands, k·p interpolation between the k-points): 2.5 min on 4 vCPUs (AMD EPYC)."]}}